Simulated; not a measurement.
{"formula": "La4Ni3Al16", "space_group": "P4/mmm", "property": "electric field gradients and quadrupole couplings", "method": {"name": "r²SCAN", "program": "our DFT code", "known_error": "In our tests on 74 crystals, 83 quadrupole couplings of various elements lay typically 10% from the measured ones, and within 25% four times in five, though small ones can be far off."}, "notes": ["The gradients are for atoms at rest. Vzz is the tensor's principal value of largest size. A coupling is the size of eQVzz/h, for the isotope's tabulated quadrupole moment Q (Stone, IAEA, INDC(NDS)-0833, 2021). A site's number counts its element's sites in the structure's order."], "caution": "Some of these results are doubtful; see the notes after them.", "structure": {"cell": {"a": 6.191, "c": 11.399}, "sites": [["La", "4i", 0, 0.5, 0.1933], ["Ni", "1a", 0, 0, 0], ["Ni", "2e", 0, 0.5, 0.5], ["Al", "2g", 0, 0, 0.2248], ["Al", "2h", 0.5, 0.5, 0.1992], ["Al", "4j", 0.2805, 0.2805, 0], ["Al", "8r", 0.2527, 0.2527, 0.3858]], "relaxed_in": "r²SCAN", "starting_structure": "a guess, made by putting other elements into a known structure and scaling its cell"}, "values": {"sites": {"La": {"Vzz_1e21_V_per_m2": -4.24, "asymmetry": 0.47, "isotope": "139La", "quadrupole_coupling_size_MHz": 21.1, "highest_NQR_line_MHz": 4.42}, "Ni1": {"Vzz_1e21_V_per_m2": 1.04, "asymmetry": 0.0, "isotope": "61Ni", "quadrupole_coupling_size_MHz": 4.09, "highest_NQR_line_MHz": 2.04}, "Ni2": {"Vzz_1e21_V_per_m2": -2.54, "asymmetry": 0.25, "isotope": "61Ni", "quadrupole_coupling_size_MHz": 9.96, "highest_NQR_line_MHz": 5.03}, "Al1": {"Vzz_1e21_V_per_m2": 0.25, "asymmetry": 0.0, "Vzz_axis": "along c (towards a neighbouring Ni)", "isotope": "27Al", "quadrupole_coupling_size_MHz": 0.9, "highest_NQR_line_MHz": 0.27}, "Al2": {"Vzz_1e21_V_per_m2": 1.9, "asymmetry": 0.0, "Vzz_axis": "along c", "isotope": "27Al", "quadrupole_coupling_size_MHz": 6.73, "highest_NQR_line_MHz": 2.02}, "Al3": {"Vzz_1e21_V_per_m2": -0.97, "asymmetry": 1.0, "isotope": "27Al", "quadrupole_coupling_size_MHz": 3.42, "highest_NQR_line_MHz": 0.906}, "Al4": {"Vzz_1e21_V_per_m2": 3.41, "asymmetry": 0.03, "Vzz_axis": "at 87° to its shortest bond (to Ni)", "isotope": "27Al", "quadrupole_coupling_size_MHz": 12.1, "highest_NQR_line_MHz": 3.63}}}, "ground_state": {"method": "r²SCAN", "program": "our DFT code", "energy_above_hull_meV_per_atom": 114, "magnetic_order": "none"}, "notes_on_the_results": {"notes": ["By Löwdin's projections, Al2's p orbital along the axis of Vzz holds 0.63 electrons, and the two across it 0.72 each on average; Al3's p orbital along the axis of Vzz holds 0.72 electrons, and the two across it 0.69 each on average; Al4's p orbital along the axis of Vzz holds 0.57 electrons, and the two across it 0.77 each on average. These counts move charge from anions to cations, so they compare only between sites with like neighbours, and to about 0.03 electron. In our tests such counts followed large changes of a gradient, but not always those of about 10%.", "The gradient at Ni1 and Ni2 is less sure than the known error says. In our repeats of gradients over 0.3 × 10²¹ V/m² that passed our other checks, our DFT code's and VASP's sizes differed by over a quarter at 17 of 48 sites of Ni and 12 of 44 of Ir, against 4% of all others.", "At La, Ni1 and Ni2, a coarser mesh of k-points may change the gradient by up to a quarter, or by 0.04 × 10²¹ V/m² where it is small.", "Where the asymmetry is near 1, Vzz's sign and axis say little."]}, "run_times": {"this_property": ["Our DFT code, r²SCAN single point with electric field gradients, 2 runs (23 atoms): 12 s (192 k-points) and 22 s (432 k-points) on 16 vCPUs (AMD EPYC).", "Our DFT code, r²SCAN single point (23 atoms, 192 k-points): 15 s on 16 vCPUs (AMD EPYC).", "Together these used 13 vCPU-minutes."]}}